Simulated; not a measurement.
{"material": "amorphous SiO₂/largely crystalline HfO₂ with an oxide layer of 75% Ce and 25% Tc", "family": "dipole layers between amorphous silica and largely crystalline hafnia", "design": {"dopant": "Ce", "codopant": "Tc", "share": 25}, "added_cations_1e14_per_cm2": {"Ce": 5.44, "Tc": 1.81}, "method": "Learned potentials made this structure. NEP89 quenched the two films, and PET-MAD relaxed them, and then, with every mass set to 25 u, melted the middle of the stack at 5000 K, held it at 3200 K for 4.5 ps, cooled it to 1400 K in 9 ps and then to 100 K, and relaxed it. r²SCAN at 500 eV (PAW, Γ point, dipole correction) then relaxed it for up to 12 steps, towards 0.12 eV/Å. Atoms tagged 0 stayed where the potentials put them, and those tagged 2 moved as one body. The undoped stacks' and crystalline oxides' values were calculated beforehand in the DFT code, with the same PAW files. A threshold shift is the vacuum step of a blank, which is the same stack with a layer of HfO₂, less this stack's. In trials with Tc alone, no chain of bonds joined the silica to the hafnia in 8 of 11 cells. The shift of such a cell is that of two separate faces with the oxide between them, and not of a bonded gate stack.", "check_against_measurements": "This method missed its check: for six elements, differences between mean shifts were 0.32 V off, where 0.25 was allowed and predicting no change gives 0.44. That supports a large change's direction, and not its size. The other quantities are unchecked. No measured shift was compared for Ce. No measured shift was compared for Tc.", "limits": "There is no silicon channel, gate metal or fixed charge, and the layer was put at the interface by hand. The potentials have no explicit long-range electrostatics. PET-MAD's energies favour large dipoles more than r²SCAN's do, so it probably exaggerates differences between layers. The slab's free faces can set its gap. The melt's height is fixed by an assumed volume for each oxide, which the added thickness mostly repeats.", "note": "This is one small glass. Its step scatters from glass to glass by 0.6 to 1.2 V, depending on the layer, so only the mean of many is a prediction. A state's shares are as the DFT code divides it among the atoms, and another division would give other shares.", "zero_of_the_shifts": "The blank only adds HfO₂ to HfO₂, which should shift nothing, yet its vacuum step lies 0.26 ± 0.05 V from that of the stack with no layer, for an unknown cause. So the zero of these shifts is unsure by about that much, and those from the blank were mostly more negative than the measured ones.", "threshold_shift_of_all_cells_V": {"mean": -0.52, "standard_error": 0.061, "cells": 114, "mean_from_the_stack_with_no_layer": -0.253}, "r2SCAN": {"vacuum_step_hafnia_less_silica_eV": -1.119, "slab_gap_eV": 1.049, "highest_filled_state_shares": {"Si": 0.0, "O": 0.96, "Hf": 0.04, "Ce": 0.0, "Tc": 0.0}, "lowest_empty_state_shares": {"Si": 0.0, "O": 0.06, "Hf": 0.0, "Ce": 0.91, "Tc": 0.03}, "threshold_shift_V": -0.425, "largest_force_left_eV_per_angstrom": 0.069, "dopants": {"Ce": {"effective_coordination_number": 5.13, "oxygen_bond_angstrom": 2.243, "share_of_its_oxygens_on_Si": 0.27, "share_of_its_oxygens_on_Hf": 0.6}, "Tc": {"effective_coordination_number": 4.26, "oxygen_bond_angstrom": 1.759, "share_of_its_oxygens_on_Si": 0.0, "share_of_its_oxygens_on_Hf": 0.44}}, "Si_O_Si_bridges": 43, "oxygens_on_one_Si": 10, "O_O_bonds": 0}, "structure_from_the_learned_potentials": {"cell_angstrom": [10.5, 10.5, 30.0], "elements": "Si O Si Si Si O O O O Si O O Si O O O O O Si O O Si O O Si Si O Si O Si O O O O Si O O Si O Si O O O Si Si O Si Si Si O Si O O O Si O O O O O O O O Si O O O O O Si O O Hf O Hf O O O O O O Hf O O O Hf Hf O Hf O O Hf Hf Hf O O Hf O Hf O O Hf Hf Hf O Hf O O O Hf O O Hf Hf Hf O O O O O O Hf O O Hf O O O O O O O O O O Hf O O Hf Hf O O O O O O O Ce O O O O O O O Ce Ce O O Ce Tc O Ce O O O Ce Tc O O O", "tags": "000010011100010000011100110110011101101110000110110000111001101111001000221212122212212122222111211121122122221122122121122111222221111112111111111111111111111111111111111", "positions_angstrom": [[8.664, 9.329, 6.165], [10.185, 8.838, 6.104], [7.684, 6.596, 6.018], [7.259, 2.282, 8.444], [7.707, 8.945, 11.629], [2.057, 10.131, 6.086], [5.978, 1.662, 7.65], [2.237, 5.757, 10.836], [4.262, 6.53, 12.307], [2.766, 2.356, 9.031], [9.453, 3.037, 5.171], [3.985, 9.291, 7.561], [4.941, 5.082, 6.191], [10.19, 10.204, 9.7], [10.035, 4.465, 7.42], [1.264, 8.725, 8.149], [8.048, 9.364, 7.685], [1.68, 3.224, 8.217], [7.469, 8.053, 8.484], [4.743, 1.146, 11.82], [3.726, 7.335, 9.605], [2.109, 8.892, 12.411], [6.226, 5.941, 5.675], [8.746, 0.332, 5.554], [5.226, 4.285, 9.058], [3.784, 6.232, 10.78], [8.416, 2.32, 7.328], [9.211, 0.773, 10.505], [4.201, 3.072, 9.087], [5.539, 1.998, 6.104], [4.389, 0.881, 5.834], [3.615, 9.504, 12.637], [0.135, 7.456, 10.092], [8.105, 1.562, 9.61], [3.386, 0.126, 6.875], [2.335, 2.187, 10.577], [0.21, 4.869, 9.766], [2.026, 5.938, 6.038], [8.232, 10.442, 11.432], [4.838, 10.038, 11.611], [6.735, 3.71, 9.026], [6.88, 1.986, 5.181], [7.811, 8.13, 5.416], [4.512, 8.522, 8.862], [0.859, 4.606, 8.334], [10.107, 1.741, 11.449], [10.41, 1.896, 13.062], [1.22, 8.806, 6.528], [0.61, 6.053, 10.778], [4.882, 5.092, 10.412], [9.922, 4.499, 5.791], [8.8, 5.603, 5.396], [1.813, 5.718, 7.639], [5.887, 7.891, 8.343], [3.193, 6.312, 13.55], [9.053, 5.243, 16.004], [6.144, 9.177, 12.072], [4.932, 5.23, 7.794], [3.539, 5.602, 5.572], [1.828, 9.14, 10.829], [1.103, 9.66, 13.378], [0.9, 5.006, 5.275], [4.657, 9.664, 10.032], [0.699, 8.919, 9.667], [7.771, 8.184, 10.117], [8.62, 8.433, 12.876], [4.967, 3.49, 5.88], [1.839, 7.519, 5.785], [9.862, 3.396, 18.185], [8.409, 1.913, 5.757], [7.998, 6.759, 7.632], [3.024, 1.074, 8.118], [6.199, 5.251, 23.303], [7.31, 3.501, 23.013], [1.194, 9.946, 17.749], [10.032, 10.499, 22.815], [4.243, 2.13, 14.418], [7.641, 1.752, 24.827], [9.245, 6.913, 19.966], [4.832, 1.749, 24.779], [10.031, 3.494, 22.811], [3.534, 10.498, 24.402], [2.734, 10.31, 19.047], [2.062, 10.498, 23.01], [7.312, 0.004, 23.013], [9.758, 9.372, 14.354], [0.947, 1.748, 23.292], [3.521, 1.76, 20.531], [0.949, 8.749, 23.295], [2.39, 8.75, 24.825], [2.389, 1.751, 24.818], [8.786, 3.499, 24.4], [0.948, 5.247, 23.293], [5.843, 3.529, 20.426], [7.7, 3.346, 19.576], [5.237, 0.31, 15.762], [6.199, 8.753, 23.301], [10.308, 7.426, 15.167], [7.293, 7.085, 19.882], [6.326, 5.515, 21.041], [4.783, 0.002, 22.819], [0.716, 7.143, 20.143], [9.832, 2.068, 19.776], [8.786, 0.001, 24.402], [7.643, 5.25, 24.829], [2.844, 10.206, 21.01], [10.084, 1.75, 24.771], [4.833, 5.25, 24.778], [2.061, 6.999, 23.011], [6.196, 1.752, 23.302], [2.924, 5.011, 17.282], [8.442, 9.224, 15.986], [3.535, 6.998, 24.403], [3.532, 3.499, 24.402], [6.796, 9.87, 17.015], [10.029, 6.998, 22.811], [4.832, 8.748, 24.775], [5.756, 8.268, 16.574], [2.39, 5.248, 24.824], [3.749, 6.671, 15.007], [5.313, 7.047, 19.054], [8.788, 6.999, 24.403], [7.642, 8.755, 24.829], [0.974, 3.76, 16.027], [2.34, 3.533, 20.85], [5.144, 3.101, 18.624], [4.781, 6.999, 22.818], [10.084, 5.247, 24.768], [4.781, 3.499, 22.82], [2.062, 3.5, 23.007], [10.084, 8.744, 24.771], [0.34, 8.261, 18.329], [4.007, 8.749, 21.017], [0.901, 1.973, 21.127], [0.102, 0.826, 18.544], [3.992, 1.459, 18.523], [2.626, 6.966, 19.411], [7.311, 7.002, 23.018], [4.198, 6.77, 20.619], [6.852, 10.406, 20.315], [2.815, 1.349, 16.889], [2.464, 4.845, 13.52], [1.17, 5.213, 21.081], [8.578, 0.679, 20.256], [2.033, 7.384, 13.033], [5.636, 0.268, 18.66], [7.61, 5.968, 18.092], [0.052, 5.32, 14.164], [6.052, 3.604, 15.739], [0.712, 10.264, 15.83], [1.928, 3.175, 18.849], [3.936, 4.663, 20.584], [1.217, 8.852, 21.135], [10.024, 3.401, 13.555], [9.561, 0.793, 13.865], [3.31, 2.704, 12.381], [2.738, 0.263, 15.087], [1.579, 1.803, 13.353], [2.895, 9.071, 16.613], [7.867, 3.88, 17.478], [1.377, 4.314, 17.572], [7.215, 1.508, 16.533], [4.025, 7.334, 17.076], [7.518, 8.927, 18.702], [6.895, 1.805, 13.788], [10.343, 5.885, 12.169], [9.182, 7.208, 17.041], [5.982, 1.958, 15.167], [0.518, 5.712, 18.107], [6.671, 8.612, 21.173], [6.16, 1.675, 21.179]]}, "structure_after_r2SCAN": {"cell_angstrom": [10.5, 10.5, 30.0], "elements": "Si O Si Si Si O O O O Si O O Si O O O O O Si O O Si O O Si Si O Si O Si O O O O Si O O Si O Si O O O Si Si O Si Si Si O Si O O O Si O O O O O O O O Si O O O O O Si O O Hf O Hf O O O O O O Hf O O O Hf Hf O Hf O O Hf Hf Hf O O Hf O Hf O O Hf Hf Hf O Hf O O O Hf O O Hf Hf Hf O O O O O O Hf O O Hf O O O O O O O O O O Hf O O Hf Hf O O O O O O O Ce O O O O O O O Ce Ce O O Ce Tc O Ce O O O Ce Tc O O O", "tags": "000010011100010000011100110110011101101110000110110000111001101111001000221212122212212122222111211121122122221122122121122111222221111112111111111111111111111111111111111", "positions_angstrom": [[8.664, 9.329, 6.165], [10.185, 8.838, 6.104], [7.684, 6.596, 6.018], [7.259, 2.282, 8.444], [7.64, 8.893, 11.605], [2.057, 10.131, 6.086], [5.978, 1.662, 7.65], [2.228, 5.721, 10.751], [4.222, 6.561, 12.234], [2.752, 2.347, 9.022], [9.453, 3.037, 5.171], [3.985, 9.291, 7.561], [4.941, 5.082, 6.191], [10.13, 10.147, 9.67], [10.035, 4.465, 7.42], [1.264, 8.725, 8.149], [8.048, 9.364, 7.685], [1.68, 3.224, 8.217], [7.469, 8.053, 8.484], [4.65, 1.101, 11.832], [3.692, 7.328, 9.546], [2.046, 8.828, 12.335], [6.226, 5.941, 5.675], [8.746, 0.332, 5.554], [5.225, 4.28, 9.052], [3.767, 6.228, 10.71], [8.416, 2.32, 7.328], [9.153, 0.711, 10.471], [4.178, 3.08, 9.168], [5.539, 1.998, 6.104], [4.389, 0.881, 5.834], [3.544, 9.443, 12.614], [0.11, 7.42, 10.052], [8.041, 1.498, 9.598], [3.386, 0.126, 6.875], [2.261, 2.115, 10.54], [0.184, 4.816, 9.762], [2.026, 5.938, 6.038], [8.194, 10.38, 11.42], [4.781, 10.002, 11.614], [6.732, 3.704, 9.031], [6.88, 1.986, 5.181], [7.811, 8.13, 5.416], [4.512, 8.522, 8.862], [0.859, 4.606, 8.334], [10.049, 1.703, 11.377], [10.311, 1.872, 12.989], [1.22, 8.806, 6.528], [0.594, 6.023, 10.731], [4.902, 5.12, 10.389], [9.922, 4.499, 5.791], [8.8, 5.603, 5.396], [1.813, 5.718, 7.639], [5.887, 7.891, 8.343], [3.128, 6.247, 13.419], [8.932, 5.179, 15.83], [6.087, 9.148, 12.076], [4.932, 5.23, 7.794], [3.539, 5.602, 5.572], [1.813, 9.11, 10.765], [1.008, 9.594, 13.261], [0.9, 5.006, 5.275], [4.628, 9.648, 10.036], [0.66, 8.889, 9.635], [7.743, 8.147, 10.109], [8.533, 8.333, 12.829], [4.967, 3.49, 5.88], [1.839, 7.519, 5.785], [9.809, 3.369, 17.981], [8.409, 1.913, 5.757], [7.998, 6.759, 7.632], [3.024, 1.074, 8.118], [5.966, 5.123, 23.019], [7.078, 3.373, 22.728], [1.072, 9.922, 17.554], [9.799, 10.371, 22.531], [4.129, 2.141, 14.328], [7.408, 1.624, 24.542], [9.112, 6.813, 19.594], [4.599, 1.621, 24.494], [9.798, 3.366, 22.527], [3.302, 10.37, 24.118], [2.64, 10.156, 18.823], [1.83, 10.37, 22.726], [7.079, -0.125, 22.729], [9.646, 9.339, 14.258], [0.714, 1.62, 23.008], [3.37, 1.634, 20.278], [0.716, 8.62, 23.01], [2.157, 8.622, 24.54], [2.157, 1.623, 24.534], [8.554, 3.371, 24.116], [0.716, 5.119, 23.009], [5.715, 3.402, 20.124], [7.6, 3.235, 19.32], [5.044, 0.362, 15.722], [5.967, 8.625, 23.017], [10.182, 7.389, 15.071], [7.139, 6.965, 19.667], [6.147, 5.395, 20.772], [4.55, -0.127, 22.534], [0.59, 7.016, 19.864], [9.65, 2.002, 19.552], [8.553, -0.127, 24.117], [7.41, 5.122, 24.545], [2.721, 10.068, 20.788], [9.851, 1.622, 24.487], [4.6, 5.122, 24.493], [1.828, 6.87, 22.727], [5.963, 1.624, 23.018], [2.8, 4.928, 17.081], [8.301, 9.17, 15.839], [3.302, 6.87, 24.119], [3.3, 3.37, 24.118], [6.623, 9.809, 16.826], [9.797, 6.87, 22.527], [4.6, 8.62, 24.49], [5.57, 8.257, 16.337], [2.157, 5.12, 24.539], [3.628, 6.555, 14.898], [5.177, 6.949, 18.821], [8.556, 6.871, 24.118], [7.41, 8.627, 24.544], [0.865, 3.68, 15.81], [2.217, 3.397, 20.62], [5.021, 2.944, 18.339], [4.549, 6.871, 22.534], [9.852, 5.119, 24.484], [4.549, 3.371, 22.535], [1.829, 3.372, 22.722], [9.852, 8.616, 24.486], [0.234, 8.2, 18.09], [3.891, 8.618, 20.735], [0.721, 1.879, 20.857], [-0.067, 0.772, 18.316], [3.85, 1.318, 18.284], [2.504, 6.866, 19.12], [7.078, 6.874, 22.734], [4.047, 6.626, 20.374], [6.707, 10.294, 20.112], [2.567, 1.215, 16.732], [2.491, 4.746, 13.329], [1.03, 5.094, 20.788], [8.413, 0.578, 19.983], [1.955, 7.316, 12.94], [5.504, 0.134, 18.474], [7.428, 5.878, 17.855], [-0.124, 5.304, 14.111], [6.066, 3.621, 15.479], [0.553, 10.197, 15.655], [1.828, 3.056, 18.604], [3.792, 4.531, 20.251], [1.08, 8.712, 20.864], [9.886, 3.37, 13.456], [9.456, 0.765, 13.779], [3.214, 2.722, 12.306], [2.587, 0.19, 14.896], [1.471, 1.776, 13.282], [2.729, 9.008, 16.359], [7.823, 3.827, 17.216], [1.261, 4.231, 17.366], [7.123, 1.445, 16.327], [3.855, 7.277, 16.935], [7.386, 8.777, 18.454], [6.703, 1.664, 13.615], [10.324, 5.857, 12.113], [9.018, 7.226, 16.95], [5.861, 1.953, 15.023], [0.405, 5.661, 17.842], [6.521, 8.478, 20.92], [5.987, 1.567, 20.902]]}, "run_times": ["melt and quench of 2 cells with the learned potential PET-MAD, 64 runs (171 atoms): 2,659 to 7,281 s each on 4 vCPUs (AMD EPYC, Intel Xeon).", "r²SCAN relaxation, 127 runs (171 atoms): 703 to 15,956 s each on 16 vCPUs (AMD EPYC, Intel Xeon).", "HSE06 single point, 4 runs (171 atoms): 905 to 3,491 s each on 16 vCPUs (AMD EPYC, Intel Xeon).", "r²SCAN relaxation, with no result as it passed its time limit: 21,604 s on 16 vCPUs (AMD EPYC)."]}